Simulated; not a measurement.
{"material": "amorphous Si₈₆Ca₁₄ oxynitride with 64% N", "family": "silicate glasses and oxynitrides", "design": {"base": "Si", "second": "Ca", "second_percent": 14, "third": null, "third_percent": 0, "fourth": null, "fourth_percent": 0, "nitrogen": 64}, "nominal_atomic_percent": {"Ca": 5.81, "N": 37.43, "O": 21.06, "Si": 35.7}, "method": "One cell of this glass, which learned potentials quenched from the melt and DFT then relaxed. One cell's values scatter about the glass's. Springs kept the hot anions from pairing. So fast a quench leaves more disorder than a real glass has, and the composition may really crystallise or unmix. VASP then calculated the cells in r²SCAN+rVV10 at one k-point, without spin. A cell counts as relaxed if no force is over 0.15 eV/Å. A learned potential proposes how the ions follow a strain or a field, and directions in which it slides are pinned. That can leave one cell's modulus a fifth too high. The moduli are Voigt's averages, an upper bound. Neighbours are counted within 1.32 times the cation's usual distance to its three nearest anions, and their means are over the cations. The mean bond length averages each kind of bond's median. The formation energy is from the elements' crystals and molecules, whose runs had their own cutoff and k-meshes, with no correction. The electrons' responses are plain r²SCAN's. The spectrum is of independent electrons on a finer mesh, with the empty bands raised by HSE06's shift. Tauc's line is fitted where α is 30,000 to 200,000 per cm, and no gap is given where it ends well below the cells' lowest transitions. The index is at 633 nm, from ε∞ in a finite field, with that spectrum's dispersion.", "check_against_measurements": {"summary": "Against measurements on dense films and bulk glasses of oxides and oxynitrides, this method's mean error, and its root-mean-square error in a change, were: density 1% low and 5% (45 cases); Young's modulus 18% low and 21% (29 cases); index 1% high and 3% (34 cases); dielectric constant κ 3% low and 37% (76 cases); Tauc gap 13% low and 23% (31 cases, and 1 with no value). Over amorphous materials of all sorts, they were 1% high and 2% for 50 bond lengths, and 1% high and 13% for 53 coordination numbers. No formation energy or thermal conductivity was compared.", "properties": {"density": {"bar": "met", "least_change_taken_as_resolved": "12%"}, "Young's modulus": {"bar": "missed, with an error in a change of 21% (23% among films), against a bar of 11% and 64% for predicting no change", "least_change_taken_as_resolved": "26%"}, "refractive index": {"bar": "missed, with an error in a change of 4.1% among films, against a bar of 3.5% and 19% for predicting no change", "least_change_taken_as_resolved": "7%"}, "dielectric constant κ": {"bar": "missed, with an error in a change of 37% (45% among films), against a bar of 15% and 90% for predicting no change", "least_change_taken_as_resolved": "45%"}, "Tauc gap": {"bar": "missed, with an error in a change of 23%, against a bar of 9% and 39% for predicting no change", "least_change_taken_as_resolved": "26%"}, "mean bond length": {"bar": "missed, with an error in a change of 2.7% among films, against a bar of 2% and 22% for predicting no change", "least_change_taken_as_resolved": "4%"}, "mean coordination number": {"bar": "missed, with an error in a change of 13% (15% among films), against a bar of 10% and 69% for predicting no change", "least_change_taken_as_resolved": "17%"}}}, "atoms_in_the_cell": {"Ca": 5, "N": 36, "O": 21, "Si": 35}, "density_g_per_cm3": 3.035, "youngs_modulus_gpa": 198.667, "mean_coordination": 4.425, "mean_bond_length_angstrom": 1.9, "formation_energy_ev_per_atom": -1.795, "static_dielectric_constant": 9.579, "refractive_index": 1.902, "tauc_gap_ev": 5.191, "bulk_modulus_gpa": 146.755, "shear_modulus_gpa": 77.947, "electronic_dielectric_constant": 3.531, "hse06_gap_between_levels_at_gamma_ev": 4.817, "failures": [], "structure_from_the_learned_potential": {"cubic_cell_side_angstrom": 10.351, "positions_angstrom": {"Ca": [[2.816, 8.656, 4.154], [7.096, 0.584, 4.614], [3.873, 6.552, 1.407], [4.196, 5.418, 6.823], [0.856, 8.963, 1.165]], "N": [[9.711, 6.553, 1.977], [2.285, 6.585, 8.353], [5.894, 9.166, 8.549], [7.659, 0.023, 0.045], [7.202, 6.879, 8.548], [2.876, 8.897, 10.127], [2.012, 3.702, 8.032], [0.54, 8.33, 6.889], [1.662, 2.478, 3.072], [4.914, 7.587, 3.41], [8.628, 7.13, 6.036], [9.477, 1.84, 3.839], [6.237, 4.228, 8.646], [7.481, 1.971, 1.514], [9.011, 4.951, 4.498], [6.076, 7.981, 6.101], [5.142, 0.42, 0.254], [9.593, 2.438, 9.668], [8.428, 9.188, 7.579], [2.742, 10.259, 2.036], [3.487, 4.782, 10.091], [10.251, 0.87, 1.187], [2.254, 1.33, 9.794], [0.536, 5.557, 6.571], [8.598, 5.133, 10.098], [7.055, 1.343, 8.103], [6.529, 9.843, 2.692], [5.877, 5.35, 5.254], [5.24, 2.791, 6.216], [4.557, 2.515, 8.869], [0.706, 5.116, 10.207], [5.56, 4.007, 1.069], [10.13, 0.158, 8.72], [10.035, 7.815, 9.725], [5.901, 3.15, 3.426], [7.37, 7.151, 3.468]], "O": [[3.935, 2.13, 1.969], [0.343, 7.523, 4.314], [7.803, 4.709, 2.258], [7.605, 2.945, 5.359], [6.213, 7.752, 0.831], [1.968, 7.345, 2.348], [8.413, 4.799, 7.294], [1.212, 0.117, 4.727], [1.095, 5.116, 3.488], [2.735, 6.889, 5.71], [2.436, 3.88, 5.367], [9.151, 9.538, 4.735], [2.967, 1.432, 7.027], [9.191, 1.047, 6.292], [4.637, 7.029, 9.281], [10.346, 3.153, 5.929], [9.946, 3.482, 1.688], [3.702, 1.249, 4.392], [3.515, 4.529, 3.018], [3.596, 8.686, 7.429], [5.098, 0.111, 6.154]], "Si": [[2.925, 2.238, 8.476], [9.818, 6.371, 0.153], [6.0, 6.9, 4.591], [9.823, 3.943, 0.098], [2.148, 3.974, 3.746], [3.265, 7.911, 8.871], [6.508, 0.451, 1.353], [0.541, 1.222, 9.826], [0.114, 2.126, 2.426], [9.233, 5.58, 6.115], [5.11, 9.061, 7.01], [4.593, 3.508, 2.378], [6.34, 0.251, 9.312], [5.947, 2.693, 7.85], [1.235, 4.012, 6.523], [1.556, 6.924, 6.816], [8.666, 0.524, 7.742], [8.682, 1.339, 0.458], [4.901, 3.954, 9.83], [9.982, 8.779, 8.363], [6.09, 7.73, 9.532], [8.459, 5.911, 3.082], [9.815, 8.237, 5.503], [4.146, 1.466, 5.925], [6.894, 3.457, 2.017], [2.096, 5.059, 9.226], [6.285, 8.179, 2.523], [3.376, 0.038, 0.422], [7.506, 7.825, 7.115], [2.909, 1.292, 2.932], [0.727, 6.595, 3.008], [6.155, 3.732, 5.019], [7.646, 5.22, 8.682], [10.08, 0.575, 4.937], [9.125, 3.248, 4.822]]}}, "structure_relaxed_by_dft": {"cubic_cell_side_angstrom": 10.345, "positions_angstrom": {"Ca": [[2.811, 8.634, 4.146], [7.093, 0.593, 4.599], [3.879, 6.556, 1.409], [4.292, 5.551, 6.919], [0.863, 8.951, 1.165]], "N": [[9.703, 6.55, 1.975], [2.283, 6.58, 8.347], [5.892, 9.16, 8.533], [7.651, 0.029, 0.049], [7.194, 6.872, 8.542], [2.865, 8.889, 10.13], [2.003, 3.69, 8.035], [0.541, 8.325, 6.88], [1.659, 2.48, 3.069], [4.905, 7.575, 3.403], [8.628, 7.129, 6.033], [9.466, 1.836, 3.833], [6.238, 4.221, 8.64], [7.478, 1.969, 1.525], [8.993, 4.944, 4.498], [6.055, 7.956, 6.103], [5.133, 0.412, 0.251], [9.589, 2.435, 9.661], [8.421, 9.18, 7.582], [2.734, 10.243, 2.041], [3.491, 4.786, 10.079], [10.255, 0.87, 1.19], [2.257, 1.318, 9.786], [0.547, 5.554, 6.556], [8.594, 5.129, 10.086], [7.054, 1.339, 8.102], [6.52, 9.836, 2.696], [5.872, 5.344, 5.264], [5.235, 2.779, 6.21], [4.552, 2.509, 8.861], [0.706, 5.113, 10.198], [5.557, 4.0, 1.065], [10.122, 0.156, 8.715], [10.037, 7.814, 9.723], [5.887, 3.155, 3.426], [7.362, 7.142, 3.47]], "O": [[3.92, 2.126, 1.961], [0.357, 7.527, 4.306], [7.8, 4.708, 2.247], [7.595, 2.936, 5.354], [6.189, 7.747, 0.83], [1.976, 7.329, 2.337], [8.415, 4.79, 7.292], [1.209, 0.113, 4.709], [1.089, 5.116, 3.497], [2.758, 6.886, 5.712], [2.447, 3.863, 5.361], [9.133, 9.535, 4.733], [2.96, 1.419, 7.019], [9.191, 1.05, 6.287], [4.632, 7.029, 9.25], [10.34, 3.156, 5.93], [9.946, 3.481, 1.684], [3.7, 1.254, 4.385], [3.508, 4.532, 3.004], [3.586, 8.693, 7.431], [5.09, 0.106, 6.138]], "Si": [[2.917, 2.229, 8.468], [9.812, 6.367, 0.153], [5.987, 6.887, 4.588], [9.817, 3.94, 0.094], [2.146, 3.975, 3.745], [3.249, 7.91, 8.87], [6.495, 0.45, 1.355], [0.543, 1.217, 9.817], [0.117, 2.123, 2.422], [9.235, 5.575, 6.113], [5.102, 9.055, 7.001], [4.584, 3.502, 2.368], [6.332, 0.248, 9.308], [5.942, 2.689, 7.84], [1.249, 4.009, 6.516], [1.562, 6.921, 6.803], [8.658, 0.526, 7.738], [8.678, 1.339, 0.469], [4.898, 3.943, 9.823], [9.984, 8.775, 8.351], [6.086, 7.729, 9.521], [8.452, 5.904, 3.085], [9.813, 8.235, 5.495], [4.139, 1.466, 5.916], [6.887, 3.457, 2.02], [2.094, 5.054, 9.221], [6.279, 8.172, 2.525], [3.366, 0.043, 0.426], [7.5, 7.819, 7.105], [2.897, 1.287, 2.931], [0.725, 6.592, 3.0], [6.14, 3.727, 5.021], [7.644, 5.216, 8.677], [10.069, 0.578, 4.93], [9.118, 3.243, 4.821]]}}, "run_times": ["melt and quench on the learned potential PET-MAD-S 1.6 (with VASP's single points, to correct its pressure), 6 runs (97 to 101 atoms): 4,890 to 7,590 s each on 4 vCPUs (AMD EPYC, Intel Xeon).", "r²SCAN+rVV10 relaxation in VASP, 6 runs (97 to 101 atoms): 204 to 610 s each on 16 vCPUs (AMD EPYC, Intel Xeon).", "r²SCAN response to a field in VASP, 4 runs (97 to 101 atoms): 793 to 1,338 s each on 16 vCPUs (AMD EPYC, Intel Xeon).", "r²SCAN+rVV10 force constants in VASP, 4 runs (97 to 101 atoms): 364 to 515 s each on 16 vCPUs (AMD EPYC, Intel Xeon).", "r²SCAN+rVV10 elastic constants in VASP, 6 runs (97 to 101 atoms): 708 to 874 s each on 16 vCPUs (AMD EPYC).", "HSE06 levels in VASP, 4 runs (97 to 101 atoms): 126 to 147 s each on 16 vCPUs (AMD EPYC, Intel Xeon).", "r²SCAN optical spectrum in VASP, 4 runs (97 to 101 atoms): 318 to 595 s each on 16 vCPUs (AMD EPYC, Intel Xeon)."]}